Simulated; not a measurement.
{"material": "amorphous SiO₂/largely crystalline HfO₂ with an oxide layer of 75% Ge and 25% Mg", "family": "dipole layers between amorphous silica and largely crystalline hafnia", "design": {"dopant": "Mg", "codopant": "Ge", "share": 75}, "added_cations_1e14_per_cm2": {"Ge": 5.44, "Mg": 1.81}, "method": "Learned potentials made this structure. NEP89 quenched the two films, and PET-MAD relaxed them, and then, with every mass set to 25 u, melted the middle of the stack at 5000 K, held it at 3200 K for 4.5 ps, cooled it to 1400 K in 9 ps and then to 100 K, and relaxed it. r²SCAN at 500 eV (PAW, Γ point, dipole correction) then relaxed it for up to 12 steps, towards 0.12 eV/Å. Atoms tagged 0 stayed where the potentials put them, and those tagged 2 moved as one body. The undoped stacks' and crystalline oxides' values were calculated beforehand in the DFT code, with the same PAW files. A threshold shift is the vacuum step of a blank, which is the same stack with a layer of HfO₂, less this stack's.", "check_against_measurements": "This method missed its check: for six elements, differences between mean shifts were 0.32 V off, where 0.25 was allowed and predicting no change gives 0.44. That supports a large change's direction, and not its size. The other quantities are unchecked. No measured shift was compared for Ge.", "limits": "There is no silicon channel, gate metal or fixed charge, and the layer was put at the interface by hand. The potentials have no explicit long-range electrostatics. PET-MAD's energies favour large dipoles more than r²SCAN's do, so it probably exaggerates differences between layers. The slab's free faces can set its gap. The melt's height is fixed by an assumed volume for each oxide, which the added thickness mostly repeats.", "note": "This is one small glass. Its step scatters from glass to glass by 0.6 to 1.2 V, depending on the layer, so only the mean of many is a prediction. A state's shares are as the DFT code divides it among the atoms, and another division would give other shares.", "zero_of_the_shifts": "The blank only adds HfO₂ to HfO₂, which should shift nothing, yet its vacuum step lies 0.26 ± 0.05 V from that of the stack with no layer, for an unknown cause. So the zero of these shifts is unsure by about that much, and those from the blank were mostly more negative than the measured ones. This layer's mean shift is negative from the blank and positive from the stack with no layer, so the calculation doesn't show which way it moves a threshold.", "threshold_shift_of_all_cells_V": {"mean": -0.193, "standard_error": 0.07, "cells": 127, "mean_from_the_stack_with_no_layer": 0.063}, "r2SCAN": {"vacuum_step_hafnia_less_silica_eV": -1.966, "slab_gap_eV": 3.421, "highest_filled_state_shares": {"O": 0.93, "Si": 0.07, "Hf": 0.0, "Ge": 0.0, "Mg": 0.0}, "lowest_empty_state_shares": {"O": 0.39, "Si": 0.0, "Hf": 0.61, "Ge": 0.0, "Mg": 0.0}, "threshold_shift_V": -0.42, "largest_force_left_eV_per_angstrom": 0.109, "dopants": {"Ge": {"effective_coordination_number": 4.21, "oxygen_bond_angstrom": 1.78, "share_of_its_oxygens_on_Si": 0.29, "share_of_its_oxygens_on_Hf": 0.48}, "Mg": {"effective_coordination_number": 3.91, "oxygen_bond_angstrom": 1.982, "share_of_its_oxygens_on_Si": 0.25, "share_of_its_oxygens_on_Hf": 1.0}}, "Si_O_Si_bridges": 42, "oxygens_on_one_Si": 11, "O_O_bonds": 0}, "structure_from_the_learned_potentials": {"cell_angstrom": [10.5, 10.5, 29.0], "elements": "O Si Si Si O O O Si O O O Si Si O Si O Si Si Si O Si O O Si O O O Si Si O O O O O Si O O Si O O Si O O O O Si O O Si O O O O Si O Si O O O Si Si O O Si O O O O O O O O Hf O O Hf O O O O Hf O O Hf Hf O Hf O O O Hf O Hf O O O O O Hf O Hf O O O Hf O O Hf O O Hf Hf O O Hf O O O O Hf Hf O O O O Hf O Hf O O Hf O O O Hf O O O Hf O Hf O O Hf Ge O Ge O Ge Ge O O O O O Ge O O Mg Mg O O O Ge O O", "tags": "1110001111100100011011100101100111000101100000110010101100000111001000012121221112122112221111122121211122121111212222112211112222121122222211211111111111111111111111", "positions_angstrom": [[3.631, 3.291, 12.301], [4.423, 4.487, 11.508], [6.689, 6.904, 9.326], [1.159, 3.825, 6.153], [6.919, 7.622, 6.169], [6.469, 1.469, 6.39], [10.425, 4.119, 10.05], [7.533, 4.708, 11.213], [1.687, 8.691, 13.044], [8.576, 9.806, 10.915], [3.95, 8.758, 11.197], [8.874, 3.632, 6.479], [10.361, 4.846, 8.654], [5.981, 8.643, 15.879], [3.841, 4.795, 5.957], [1.033, 4.197, 7.74], [7.846, 0.888, 7.068], [7.532, 10.132, 9.857], [4.372, 10.036, 10.264], [4.77, 3.497, 5.558], [5.705, 2.371, 14.793], [9.928, 1.429, 9.958], [9.629, 7.55, 14.102], [8.081, 8.376, 7.053], [1.217, 0.791, 8.39], [8.296, 5.629, 12.306], [1.856, 8.238, 7.571], [5.748, 7.457, 14.773], [0.356, 0.095, 9.641], [8.982, 2.022, 6.772], [10.392, 9.069, 9.023], [6.032, 7.39, 10.699], [0.897, 5.831, 13.024], [9.409, 4.09, 17.55], [2.26, 1.358, 7.287], [3.602, 4.779, 7.556], [3.718, 9.927, 8.78], [9.82, 2.802, 10.792], [2.317, 4.683, 5.365], [6.026, 4.365, 11.699], [3.833, 1.655, 12.466], [7.567, 8.204, 8.612], [1.594, 2.268, 6.138], [10.159, 4.002, 5.527], [4.715, 6.122, 5.635], [6.066, 3.047, 6.441], [4.068, 6.056, 11.859], [5.965, 10.017, 10.048], [0.318, 7.854, 8.046], [0.245, 6.421, 8.82], [1.129, 10.334, 11.063], [8.157, 9.908, 6.512], [2.557, 0.835, 13.056], [4.162, 3.597, 8.499], [8.258, 3.269, 11.012], [4.834, 7.517, 11.793], [7.372, 3.883, 5.917], [3.384, 2.216, 8.1], [7.768, 0.681, 8.653], [3.17, 9.232, 7.404], [5.41, 7.195, 6.645], [4.051, 4.152, 9.977], [7.52, 5.593, 9.805], [1.338, 10.266, 12.694], [5.585, 6.609, 8.16], [2.811, 0.039, 6.511], [5.107, 1.575, 13.487], [9.612, 7.793, 6.926], [8.996, 4.578, 7.801], [4.389, 8.449, 6.713], [5.712, 3.369, 8.013], [4.102, 0.954, 11.015], [4.098, 10.445, 23.207], [10.322, 2.448, 14.87], [5.57, 10.446, 21.822], [3.021, 10.191, 19.561], [2.806, 8.703, 23.579], [8.091, 6.945, 21.627], [5.771, 1.262, 16.0], [6.543, 6.822, 18.13], [0.376, 8.661, 17.846], [8.094, 3.446, 21.628], [9.64, 9.225, 19.242], [4.098, 3.446, 23.209], [6.682, 5.199, 22.113], [1.382, 3.494, 18.286], [8.668, 3.024, 15.908], [5.566, 6.947, 21.819], [10.499, 1.695, 23.63], [10.499, 8.697, 23.632], [5.791, 1.637, 18.04], [7.04, 8.66, 19.926], [8.308, 0.088, 19.555], [6.792, 1.694, 19.916], [4.171, 5.41, 19.659], [2.845, 10.447, 21.621], [5.246, 8.695, 23.635], [10.354, 9.465, 16.148], [9.35, 3.446, 23.21], [5.463, 7.953, 13.228], [1.432, 5.2, 22.108], [2.239, 1.668, 19.707], [1.707, 8.645, 19.957], [9.414, 1.741, 19.603], [1.436, 1.698, 22.106], [0.314, 6.949, 21.817], [1.666, 5.309, 20.0], [6.686, 1.696, 22.115], [4.559, 0.057, 18.351], [7.094, 10.298, 17.892], [0.252, 5.312, 18.386], [8.083, 6.812, 19.46], [5.57, 3.447, 21.822], [8.451, 0.924, 15.477], [1.434, 8.698, 22.105], [0.319, 10.448, 21.816], [10.497, 5.197, 23.632], [5.244, 5.197, 23.635], [2.782, 1.99, 16.717], [3.0, 3.728, 19.554], [9.348, 6.947, 23.209], [8.096, 10.44, 21.629], [6.994, 5.046, 19.916], [9.522, 6.971, 18.018], [3.89, 7.637, 17.586], [5.679, 8.66, 18.23], [2.843, 3.448, 21.625], [9.353, 10.444, 23.208], [8.057, 5.199, 23.583], [8.059, 1.698, 23.584], [0.483, 3.96, 13.665], [2.803, 5.202, 23.578], [4.443, 6.57, 15.132], [1.701, 10.348, 18.023], [6.684, 8.696, 22.112], [2.839, 6.956, 21.623], [0.318, 3.449, 21.817], [2.807, 1.699, 23.578], [4.095, 6.948, 23.208], [5.247, 1.696, 23.635], [3.006, 7.01, 19.496], [4.336, 8.549, 19.828], [8.057, 8.696, 23.585], [8.378, 3.418, 19.387], [3.129, 3.551, 15.988], [0.178, 2.768, 12.14], [8.569, 6.162, 13.953], [9.48, 5.156, 19.884], [1.408, 1.687, 17.851], [3.132, 6.68, 16.292], [9.337, 4.763, 14.731], [7.074, 6.51, 14.755], [1.693, 7.214, 15.442], [4.635, 3.174, 18.522], [2.103, 3.982, 14.708], [10.179, 0.58, 15.357], [4.726, 3.542, 15.331], [7.12, 3.108, 14.634], [5.642, 5.012, 18.464], [7.039, 10.252, 15.878], [10.367, 1.452, 17.06], [1.567, 6.912, 17.962], [3.186, 5.026, 17.011], [0.89, 7.356, 13.842], [7.271, 3.0, 17.64], [0.122, 0.134, 13.687]]}, "structure_after_r2SCAN": {"cell_angstrom": [10.5, 10.5, 29.0], "elements": "O Si Si Si O O O Si O O O Si Si O Si O Si Si Si O Si O O Si O O O Si Si O O O O O Si O O Si O O Si O O O O Si O O Si O O O O Si O Si O O O Si Si O O Si O O O O O O O O Hf O O Hf O O O O Hf O O Hf Hf O Hf O O O Hf O Hf O O O O O Hf O Hf O O O Hf O O Hf O O Hf Hf O O Hf O O O O Hf Hf O O O O Hf O Hf O O Hf O O O Hf O O O Hf O Hf O O Hf Ge O Ge O Ge Ge O O O O O Ge O O Mg Mg O O O Ge O O", "tags": "1110001111100100011011100101100111000101100000110010101100000111001000012121221112122112221111122121211122121111212222112211112222121122222211211111111111111111111111", "positions_angstrom": [[3.55, 3.256, 12.274], [4.355, 4.455, 11.495], [6.684, 6.902, 9.317], [1.159, 3.825, 6.153], [6.919, 7.622, 6.169], [6.469, 1.469, 6.39], [10.384, 4.093, 10.04], [7.459, 4.639, 11.142], [1.597, 8.601, 12.931], [8.542, 9.786, 10.931], [3.918, 8.747, 11.173], [8.874, 3.632, 6.479], [10.361, 4.846, 8.654], [5.829, 8.461, 15.803], [3.841, 4.795, 5.957], [1.033, 4.197, 7.74], [7.846, 0.888, 7.068], [7.519, 10.139, 9.866], [4.357, 10.027, 10.252], [4.77, 3.497, 5.558], [5.607, 2.221, 14.681], [9.886, 1.394, 9.892], [9.509, 7.452, 14.002], [8.081, 8.376, 7.053], [1.217, 0.791, 8.39], [8.256, 5.512, 12.244], [1.856, 8.238, 7.571], [5.618, 7.283, 14.691], [0.345, 0.089, 9.604], [8.982, 2.022, 6.772], [10.392, 9.069, 9.023], [6.001, 7.37, 10.683], [0.764, 5.733, 12.92], [9.217, 3.9, 17.426], [2.26, 1.358, 7.287], [3.602, 4.779, 7.556], [3.718, 9.927, 8.78], [9.742, 2.758, 10.722], [2.317, 4.683, 5.365], [5.958, 4.323, 11.662], [3.742, 1.615, 12.391], [7.567, 8.204, 8.612], [1.594, 2.268, 6.138], [10.159, 4.002, 5.527], [4.715, 6.122, 5.635], [6.066, 3.047, 6.441], [4.002, 6.029, 11.819], [5.952, 10.022, 10.061], [0.318, 7.854, 8.046], [0.245, 6.421, 8.82], [1.127, 10.323, 11.005], [8.157, 9.908, 6.512], [2.504, 0.759, 13.013], [4.162, 3.597, 8.499], [8.171, 3.201, 10.894], [4.776, 7.481, 11.743], [7.372, 3.883, 5.917], [3.384, 2.216, 8.1], [7.768, 0.681, 8.653], [3.17, 9.232, 7.404], [5.41, 7.195, 6.645], [3.994, 4.136, 9.968], [7.477, 5.566, 9.77], [1.288, 10.196, 12.622], [5.585, 6.609, 8.16], [2.811, 0.039, 6.511], [5.048, 1.48, 13.345], [9.612, 7.793, 6.926], [8.996, 4.578, 7.801], [4.389, 8.449, 6.713], [5.712, 3.369, 8.013], [4.016, 0.953, 10.936], [3.896, 10.222, 23.009], [10.235, 2.34, 14.798], [5.369, 10.223, 21.624], [2.83, 9.968, 19.363], [2.604, 8.48, 23.381], [7.889, 6.721, 21.429], [5.658, 1.048, 15.822], [6.342, 6.609, 17.953], [0.214, 8.451, 17.642], [7.892, 3.222, 21.431], [9.488, 9.067, 19.02], [3.896, 3.222, 23.011], [6.481, 4.975, 21.915], [1.2, 3.301, 18.088], [8.535, 2.865, 15.776], [5.364, 6.724, 21.622], [10.297, 1.472, 23.432], [10.297, 8.474, 23.434], [5.625, 1.422, 17.854], [6.872, 8.45, 19.734], [8.143, -0.113, 19.373], [6.6, 1.474, 19.734], [3.989, 5.184, 19.498], [2.643, 10.223, 21.423], [5.044, 8.471, 23.437], [10.166, 9.299, 15.981], [9.148, 3.222, 23.012], [5.385, 7.886, 13.189], [1.23, 4.977, 21.91], [2.018, 1.453, 19.533], [1.514, 8.418, 19.749], [9.229, 1.549, 19.474], [1.234, 1.474, 21.908], [0.112, 6.726, 21.619], [1.478, 5.098, 19.815], [6.484, 1.472, 21.917], [4.383, -0.145, 18.18], [6.935, 10.107, 17.716], [0.055, 5.118, 18.24], [7.875, 6.594, 19.268], [5.368, 3.224, 21.624], [8.31, 0.775, 15.264], [1.233, 8.475, 21.907], [0.118, 10.224, 21.618], [10.295, 4.974, 23.434], [5.042, 4.974, 23.437], [2.549, 1.782, 16.503], [2.806, 3.516, 19.364], [9.146, 6.723, 23.011], [7.894, 10.216, 21.431], [6.784, 4.819, 19.721], [9.336, 6.78, 17.864], [3.702, 7.465, 17.42], [5.499, 8.473, 18.052], [2.641, 3.225, 21.427], [9.151, 10.22, 23.01], [7.855, 4.975, 23.385], [7.857, 1.475, 23.386], [0.368, 3.87, 13.594], [2.601, 4.979, 23.381], [4.319, 6.376, 15.002], [1.537, 10.138, 17.817], [6.482, 8.473, 21.914], [2.637, 6.732, 21.425], [0.116, 3.225, 21.619], [2.605, 1.476, 23.38], [3.893, 6.725, 23.01], [5.045, 1.472, 23.437], [2.836, 6.79, 19.304], [4.146, 8.339, 19.661], [7.855, 8.472, 23.387], [8.186, 3.211, 19.226], [2.982, 3.36, 15.868], [0.065, 2.676, 12.086], [8.469, 6.05, 13.887], [9.283, 4.961, 19.737], [1.218, 1.485, 17.689], [2.976, 6.482, 16.128], [9.232, 4.657, 14.675], [6.957, 6.359, 14.673], [1.575, 7.125, 15.296], [4.428, 2.926, 18.347], [2.017, 3.929, 14.592], [10.035, 0.435, 15.222], [4.604, 3.336, 15.284], [6.993, 3.004, 14.522], [5.433, 4.788, 18.26], [6.94, 10.054, 15.702], [10.153, 1.244, 16.948], [1.387, 6.678, 17.767], [3.074, 4.841, 16.889], [0.764, 7.271, 13.702], [7.092, 2.796, 17.474], [0.048, 0.043, 13.58]]}, "run_times": ["melt and quench of 2 cells with the learned potential PET-MAD, 64 runs (166 atoms): 1,960 to 6,501 s each on 4 vCPUs (AMD EPYC, Intel Xeon).", "r²SCAN relaxation, 128 runs (166 atoms): 92 to 930 s each on 16 vCPUs (AMD EPYC, Intel Xeon).", "HSE06 single point, 4 runs (166 atoms): 463 to 975 s each on 16 vCPUs (AMD EPYC, Intel Xeon)."]}